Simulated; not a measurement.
{"formula": "NaPO3NH3", "space_group": "P6_3", "property": "band gap under pressure", "method": {"name": "r²SCAN, from cells of slightly less and more volume with the shape and atoms relaxed, at 0 K", "program": "dft", "known_error": "In our tests of r²SCAN on nine mostly stiff crystals without moments, the gap's dE/d ln V was on average 1.0 eV from the measured one and its dE/dP 7 meV per GPa, though a soft crystal's error per GPa can be many times that."}, "notes": ["The remaining notes are on the crystal's structure and ground state.", "The gap in r²SCAN is typically 20 to 30% too narrow, by our tests."], "structure": {"cell": {"a": 5.743, "c": 5.995}, "sites": [["Na", "2a", 0, 0, 0], ["P", "2b", "1/3", "2/3", 0.1901], ["O", "6c", 0.1495, 0.3739, 0.2485], ["N", "2b", "1/3", "2/3", 0.8923], ["H", "6c", 0.1549, 0.6473, 0.8314]], "relaxed_in": "r²SCAN", "starting_structure": "a calculated one from the Materials Project"}, "values": {"gap_slope_with_pressure_meV_per_GPa": 121, "gap_slope_with_log_volume_eV": -4.9, "least_direct_gap_slope_with_log_volume_eV": -4.9, "hydrostatic_bulk_modulus_GPa": 40.5}, "ground_state": {"method": "r²SCAN", "program": "dft", "energy_above_hull_meV_per_atom": 0, "band_gap_eV": 5.9, "magnetic_order": "none"}, "notes_on_the_results": {"notes": ["With 2% less and more volume (steps of 0.02 in ln V), and the shape and atoms relaxed, the pressure changes by +0.84 and −0.78 GPa, which is a bulk modulus of 40.5 GPa. Each 1% of volume changes a by 0.17% and c by 0.66%.", "The r²SCAN gap changes by +99 meV when squeezed and by −97 meV when stretched, so dE/d ln V is −4.90 eV and dE/dP is 121.0 meV per GPa.", "The gap stays direct, so the least direct gap has nearly the same slope."]}, "run_times": {"this_property": ["r²SCAN relaxation in a fixed cell, 5 runs (18 atoms, 7×7×7 k-mesh): from 9 s (2 steps) to 17 s (7 steps) on 16 vCPUs (AMD EPYC), summing to 61 s.", "r²SCAN single point with band energies, 3 runs (18 atoms, 4×4×4 k-mesh, bands at 47 k-points): 13 to 17 s each on 4 vCPUs (AMD EPYC), summing to 43 s.", "Together these used 19 vCPU-minutes."]}}